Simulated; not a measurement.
{"material": "amorphous SiO₂/largely crystalline HfO₂ with an oxide layer of 75% Li and 25% Dy", "family": "dipole layers between amorphous silica and largely crystalline hafnia", "design": {"dopant": "Li", "codopant": "Dy", "share": 25}, "added_cations_1e14_per_cm2": {"Dy": 1.81, "Li": 5.44}, "method": "Learned potentials made this structure. NEP89 quenched the two films, and PET-MAD relaxed them, and then, with every mass set to 25 u, melted the middle of the stack at 5000 K, held it at 3200 K for 4.5 ps, cooled it to 1400 K in 9 ps and then to 100 K, and relaxed it. r²SCAN in our DFT code at 500 eV (PAW, Γ point, dipole correction) then relaxed it for up to 12 steps, towards 0.12 eV/Å. Atoms tagged 0 stayed where the potentials put them, and those tagged 2 moved as one body. The undoped stacks' and crystalline oxides' values were calculated beforehand in our DFT code, with the same PAW files. A threshold shift is the vacuum step of a blank, which is the same stack with a layer of HfO₂, less this stack's. The learned potential is poor for open 4f shells, so it melted Y in place of Dy, and only the DFT relaxation tells the two apart. There Dy is trivalent, with its 4f electrons held in the core, so their levels are left out of the gap.", "check_against_measurements": "This method missed its check: for six elements, differences between mean shifts were 0.32 V off, where 0.25 was allowed and predicting no change gives 0.44. That supports a large change's direction, and not its size. The other quantities are unchecked. Measured with Dy alone, in other stacks: about −0.25 V from a 1 nm cap, of which an unknown share reached the interface (Van Elshocht et al., Journal of Vacuum Science and Technology B 27, 209, 2009). No measured shift was compared for Li.", "limits": "There is no silicon channel, gate metal or fixed charge, and the layer was put at the interface by hand. The potentials have no explicit long-range electrostatics. PET-MAD's energies favour large dipoles more than r²SCAN's do, so it probably exaggerates differences between layers. The slab's free faces can set its gap. The melt's height is fixed by an assumed volume for each oxide, which the added thickness mostly repeats.", "note": "This is one small glass. Its step scatters from glass to glass by 0.6 to 1.2 V, depending on the layer, so only the mean of many is a prediction. A state's shares are as our DFT code divides it among the atoms, and another division would give other shares.", "caution": "Some of these results are doubtful; see the notes after them.", "zero_of_the_shifts": "The blank only adds HfO₂ to HfO₂, which should shift nothing, yet its vacuum step lies 0.26 ± 0.05 V from that of the stack with no layer, for an unknown cause. So the zero of these shifts is unsure by about that much, and those from the blank were mostly more negative than the measured ones.", "threshold_shift_of_all_cells_V": {"mean": -0.707, "standard_error": 0.075, "cells": 128, "mean_from_the_stack_with_no_layer": -0.443}, "r2SCAN": {"vacuum_step_hafnia_less_silica_eV": 0.145, "slab_gap_eV": 4.077, "highest_filled_state_shares": {"O": 0.95, "Si": 0.0, "Hf": 0.04, "Li": 0.0, "Dy": 0.0}, "lowest_empty_state_shares": {"O": 0.67, "Si": 0.25, "Hf": 0.01, "Li": 0.05, "Dy": 0.02}, "threshold_shift_V": -1.152, "largest_force_left_eV_per_angstrom": 0.097, "dopants": {"Dy": {"effective_coordination_number": 5.13, "oxygen_bond_angstrom": 2.243, "share_of_its_oxygens_on_Si": 0.45, "share_of_its_oxygens_on_Hf": 0.64}, "Li": {"effective_coordination_number": 2.69, "oxygen_bond_angstrom": 1.925, "share_of_its_oxygens_on_Si": 0.53, "share_of_its_oxygens_on_Hf": 0.53}}, "Si_O_Si_bridges": 43, "oxygens_on_one_Si": 10, "O_O_bonds": 0}, "structure_from_the_learned_potentials": {"cell_angstrom": [10.5, 10.5, 28.0], "elements": "O Si O Si O O O O O O Si O Si O O O O Si O Si O O O Si O O Si O O O O Si Si Si O O Si O Si O O O O O O O Si Si Si O Si O Si Si O Si O O O O Si O Si Si O O O O O O Si O O Hf O O Hf Hf Hf Hf O Hf O O Hf O Hf Hf Hf Hf O Hf O O O Hf O O Hf Hf O O O O O O O O O O O Hf Hf O O O O O Hf O Hf Hf O Hf Hf O O O Hf O O O O O O O Hf O O O O O O O O Li Dy O O Li O Li O Dy Li O Li Li", "tags": "01110011101001001010010001100110000011100011000111010000011110111111101121121222211212222111122112211222212212121121222121121112222112111112121111111111111111", "positions_angstrom": [[3.092, 1.121, 7.73], [0.091, 8.101, 11.925], [5.339, 5.897, 9.956], [5.126, 8.953, 12.32], [2.183, 6.984, 5.939], [3.866, 6.94, 7.98], [1.716, 2.161, 9.776], [9.766, 8.744, 9.167], [2.208, 10.209, 17.305], [9.058, 6.115, 8.648], [2.592, 9.825, 11.052], [5.565, 9.463, 7.572], [1.804, 0.98, 8.696], [0.069, 6.933, 10.781], [3.583, 2.873, 5.916], [0.832, 9.074, 6.578], [8.82, 0.791, 10.058], [8.568, 6.41, 7.138], [2.063, 10.086, 9.532], [7.041, 9.083, 8.134], [3.903, 4.361, 8.213], [10.429, 7.294, 13.33], [1.005, 6.893, 8.251], [4.42, 4.039, 6.699], [9.868, 6.897, 6.249], [5.89, 7.485, 12.137], [8.689, 9.952, 15.545], [9.535, 0.22, 5.57], [8.294, 2.97, 8.199], [0.59, 2.235, 12.292], [4.035, 9.075, 11.088], [8.001, 0.454, 6.102], [0.483, 0.132, 6.304], [3.167, 1.306, 6.125], [6.786, 10.088, 5.364], [8.024, 4.979, 6.515], [2.908, 4.972, 11.737], [7.0, 5.107, 11.914], [8.312, 4.118, 12.1], [7.524, 7.674, 7.38], [7.779, 2.079, 5.924], [0.487, 0.898, 7.751], [7.291, 9.08, 9.733], [9.555, 5.019, 12.592], [7.997, 10.326, 7.632], [5.934, 3.531, 6.906], [3.774, 6.914, 6.335], [7.984, 2.26, 9.695], [1.881, 2.145, 11.442], [1.45, 8.957, 11.837], [7.532, 3.424, 6.848], [4.358, 5.401, 12.341], [3.947, 5.738, 9.086], [5.308, 9.598, 5.975], [4.627, 8.132, 5.624], [0.841, 7.464, 6.727], [4.285, 0.281, 5.558], [6.442, 2.048, 9.989], [8.035, 8.556, 15.059], [9.264, 9.096, 11.656], [8.786, 9.67, 10.14], [4.343, 5.45, 5.871], [10.214, 7.145, 9.231], [5.679, 5.968, 11.572], [8.641, 3.356, 10.719], [1.716, 5.458, 12.693], [2.784, 0.78, 11.744], [2.795, 5.63, 10.23], [6.397, 9.95, 12.37], [1.712, 0.873, 5.493], [0.285, 5.649, 13.43], [7.654, 10.425, 16.816], [3.637, 3.189, 20.629], [6.426, 4.96, 17.482], [0.262, 5.102, 14.944], [8.838, 8.436, 22.583], [3.241, 9.959, 15.209], [10.135, 3.184, 22.211], [2.223, 8.437, 21.111], [4.887, 3.185, 22.213], [6.358, 10.185, 20.821], [9.067, 10.161, 18.509], [10.479, 3.127, 16.762], [8.887, 6.684, 20.626], [1.226, 8.336, 17.191], [8.837, 1.438, 22.583], [10.134, 6.684, 22.211], [10.136, 10.184, 22.212], [7.472, 1.435, 21.108], [1.085, 5.012, 17.037], [2.479, 8.346, 18.949], [3.813, 3.294, 18.544], [7.75, 8.438, 18.851], [8.887, 10.184, 20.626], [3.589, 8.438, 22.587], [6.387, 1.67, 17.06], [4.294, 9.203, 13.676], [3.588, 4.942, 22.587], [2.222, 4.938, 21.112], [3.839, 6.655, 18.511], [5.194, 6.47, 16.914], [0.779, 4.935, 22.634], [3.588, 1.438, 22.586], [8.838, 4.937, 22.584], [1.11, 6.687, 20.822], [8.068, 3.031, 13.277], [8.888, 3.185, 20.625], [6.031, 8.434, 22.631], [2.461, 1.294, 15.328], [6.36, 3.184, 20.823], [7.764, 3.26, 16.923], [4.886, 10.184, 22.212], [1.429, 1.653, 17.109], [10.249, 4.91, 18.566], [6.03, 1.435, 22.634], [5.038, 4.953, 18.961], [1.109, 3.185, 20.824], [1.109, 10.187, 20.823], [7.473, 4.935, 21.108], [10.266, 8.525, 18.728], [2.222, 1.436, 21.112], [9.11, 6.718, 18.508], [10.391, 6.796, 16.884], [7.472, 8.436, 21.108], [3.857, 10.046, 18.52], [2.463, 4.912, 18.957], [7.734, 1.469, 18.918], [3.637, 10.186, 20.628], [4.886, 6.684, 22.212], [6.358, 6.685, 20.821], [3.638, 6.688, 20.627], [7.766, 4.907, 19.017], [4.952, 1.334, 18.424], [0.78, 8.435, 22.635], [8.656, 0.546, 14.364], [2.459, 1.663, 18.912], [9.154, 3.1, 18.458], [4.992, 8.393, 18.742], [1.851, 8.648, 15.3], [0.78, 1.434, 22.636], [2.411, 6.602, 17.037], [6.03, 4.934, 22.633], [7.813, 6.439, 16.936], [4.697, 9.76, 16.595], [2.532, 3.409, 16.907], [9.756, 1.664, 13.23], [6.776, 1.287, 13.414], [10.026, 9.841, 16.483], [5.7, 1.494, 15.184], [9.348, 3.634, 15.297], [2.97, 3.363, 11.638], [4.803, 2.417, 9.443], [5.191, 3.4, 16.941], [6.4, 8.295, 16.994], [3.892, 2.623, 15.525], [10.278, 1.305, 18.461], [9.114, 6.999, 15.5], [7.757, 8.697, 13.063]]}, "structure_after_r2SCAN": {"cell_angstrom": [10.5, 10.5, 28.0], "elements": "O Si O Si O O O O O O Si O Si O O O O Si O Si O O O Si O O Si O O O O Si Si Si O O Si O Si O O O O O O O Si Si Si O Si O Si Si O Si O O O O Si O Si Si O O O O O O Si O O Hf O O Hf Hf Hf Hf O Hf O O Hf O Hf Hf Hf Hf O Hf O O O Hf O O Hf Hf O O O O O O O O O O O Hf Hf O O O O O Hf O Hf Hf O Hf Hf O O O Hf O O O O O O O Hf O O O O O O O O Li Dy O O Li O Li O Dy Li O Li Li", "tags": "01110011101001001010010001100110000011100011000111010000011110111111101121121222211212222111122112211222212212121121222121121112222112111112121111111111111111", "positions_angstrom": [[3.092, 1.121, 7.73], [0.076, 8.175, 11.901], [5.367, 5.894, 9.884], [5.047, 8.971, 12.209], [2.183, 6.984, 5.939], [3.866, 6.94, 7.98], [1.769, 2.191, 9.741], [9.743, 8.758, 9.091], [1.935, 10.294, 16.815], [9.058, 6.115, 8.648], [2.559, 9.838, 11.012], [5.565, 9.463, 7.572], [1.804, 0.98, 8.696], [0.142, 7.035, 10.736], [3.583, 2.873, 5.916], [0.832, 9.074, 6.578], [8.816, 0.808, 9.998], [8.568, 6.41, 7.138], [1.994, 10.082, 9.508], [7.041, 9.083, 8.134], [3.903, 4.361, 8.213], [10.392, 7.324, 13.257], [1.005, 6.893, 8.251], [4.42, 4.039, 6.699], [9.868, 6.897, 6.249], [5.883, 7.537, 12.024], [8.413, 10.094, 15.101], [9.535, 0.22, 5.57], [8.294, 2.97, 8.199], [0.574, 2.294, 12.183], [3.961, 9.036, 10.964], [8.001, 0.454, 6.102], [0.483, 0.132, 6.304], [3.167, 1.306, 6.125], [6.786, 10.088, 5.364], [8.024, 4.979, 6.515], [2.978, 4.989, 11.734], [7.116, 5.229, 11.739], [8.416, 4.233, 11.96], [7.524, 7.674, 7.38], [7.779, 2.079, 5.924], [0.487, 0.898, 7.751], [7.293, 9.091, 9.721], [9.701, 5.122, 12.254], [7.997, 10.326, 7.632], [5.934, 3.531, 6.906], [3.774, 6.914, 6.335], [8.036, 2.291, 9.712], [1.898, 2.175, 11.406], [1.411, 9.061, 11.854], [7.532, 3.424, 6.848], [4.468, 5.362, 12.276], [3.947, 5.738, 9.086], [5.308, 9.598, 5.975], [4.627, 8.132, 5.624], [0.841, 7.464, 6.727], [4.285, 0.281, 5.558], [6.521, 2.144, 10.239], [7.819, 8.661, 14.654], [9.245, 9.133, 11.586], [8.793, 9.687, 10.081], [4.343, 5.45, 5.871], [10.21, 7.168, 9.212], [5.739, 6.014, 11.487], [8.766, 3.399, 10.628], [1.817, 5.546, 12.674], [2.801, 0.799, 11.693], [2.816, 5.632, 10.23], [6.24, 10.038, 12.156], [1.712, 0.873, 5.493], [0.307, 5.702, 13.264], [7.342, 10.556, 16.312], [3.173, 3.278, 20.148], [5.98, 5.021, 16.967], [0.139, 5.049, 14.686], [8.373, 8.524, 22.102], [2.946, 10.132, 14.838], [9.67, 3.273, 21.731], [1.759, 8.526, 20.63], [4.422, 3.274, 21.732], [5.894, 10.274, 20.34], [8.65, 10.263, 18.061], [10.016, 3.156, 16.369], [8.422, 6.773, 20.145], [0.853, 8.417, 16.722], [8.373, 1.526, 22.102], [9.67, 6.773, 21.73], [9.671, 10.273, 21.731], [7.007, 1.524, 20.627], [0.694, 5.059, 16.719], [2.05, 8.447, 18.48], [3.39, 3.348, 18.073], [7.295, 8.525, 18.335], [8.422, 10.272, 20.145], [3.124, 8.526, 22.106], [5.871, 1.674, 16.525], [4.208, 9.124, 13.56], [3.124, 5.03, 22.106], [1.758, 5.027, 20.631], [3.429, 6.754, 18.029], [4.784, 6.579, 16.427], [0.314, 5.024, 22.153], [3.124, 1.527, 22.105], [8.374, 5.025, 22.103], [0.645, 6.776, 20.342], [8.108, 3.245, 13.188], [8.424, 3.274, 20.144], [5.567, 8.523, 22.15], [2.031, 1.388, 14.852], [5.895, 3.273, 20.342], [7.301, 3.304, 16.432], [4.421, 10.273, 21.732], [0.966, 1.687, 16.671], [9.755, 4.986, 18.143], [5.566, 1.523, 22.153], [4.583, 5.026, 18.438], [0.644, 3.274, 20.343], [0.645, 10.276, 20.342], [7.008, 5.024, 20.627], [9.828, 8.625, 18.227], [1.757, 1.525, 20.631], [8.664, 6.804, 18.018], [9.996, 6.878, 16.442], [7.007, 8.524, 20.627], [3.488, 10.197, 18.098], [2.007, 4.993, 18.493], [7.273, 1.535, 18.439], [3.173, 10.275, 20.147], [4.421, 6.773, 21.731], [5.894, 6.773, 20.34], [3.173, 6.777, 20.146], [7.276, 4.992, 18.523], [4.53, 1.511, 18.064], [0.316, 8.524, 22.154], [8.415, 0.643, 13.884], [2.006, 1.714, 18.454], [8.665, 3.157, 17.997], [4.555, 8.506, 18.179], [1.619, 8.764, 14.883], [0.316, 1.523, 22.155], [2.003, 6.674, 16.59], [5.566, 5.023, 22.153], [7.395, 6.497, 16.421], [4.524, 10.206, 16.214], [2.078, 3.436, 16.475], [9.757, 1.82, 13.228], [6.648, 1.535, 12.874], [9.774, 10.063, 16.016], [5.438, 1.682, 14.553], [8.746, 3.64, 15.011], [3.022, 3.37, 11.636], [4.854, 2.59, 9.667], [4.726, 3.443, 16.424], [6.008, 8.4, 16.478], [3.354, 2.851, 15.022], [9.847, 1.38, 18.079], [8.716, 7.063, 15.081], [7.613, 8.839, 12.771]]}, "notes_on_the_results": {"known_limit": "Where our DFT code holds a lanthanide's 4f shell in the core, it uses pslibrary's PAW files with an added f projector. That projector was set by agreement with VASP, so a repeat in VASP isn't wholly independent. "}, "run_times": ["melt and quench of 2 cells with the learned potential PET-MAD, 64 runs (158 atoms): 2,567 to 4,824 s each on 4 vCPUs (AMD EPYC, Intel Xeon).", "r²SCAN relaxation in our DFT code, 128 runs (158 atoms): 110 to 700 s each on 16 vCPUs (AMD EPYC, Intel Xeon).", "HSE06 single point in our DFT code, 4 runs (158 atoms): 462 to 659 s each on 16 vCPUs (AMD EPYC)."]}